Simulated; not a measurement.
{"formula": "CaLaZn2Si2", "space_group": "P-3m1", "property": "orbital make-up of the electronic states", "method": {"name": "r²SCAN, with Löwdin's projections of the states", "program": "our DFT code", "known_error": "In our tests on 61 crystals, our DFT code and VASP agreed within 0.05 eV on a centre and 1 point on a share nine times in ten, but another choice of orbitals often changes a share by 10 to 60% of itself, and typically moves a centre by 0.1 eV, or by 0.3 for an early metal's d and 0.7 for a metal's p."}, "notes": ["Our DFT code projects the states on free atoms' orbitals, made orthogonal by Löwdin's method, and our own script averages over energy, so counts and shares are approximate.", "A shell's centre is the mean energy of the middle 80% of its filled states, over all its element's atoms, and its marks are the means around their 10% and 90% points. Its count includes its share of the bonds, so a formally empty shell has one too.", "In our tests against measurement (in arXiv:1505.05245 and arXiv:2007.11150), r²SCAN put the d states of Zn and Cd 1.6 to 3.2 eV too high.", "Energies are from the Fermi level, and states are counted down to −12 eV, or −17 for La 5d, Zn 3d and Si 3p. A shell may have gaps between its marks, so its centre is a mean and needn't be a level. Weight in a distant band can pull a mark far out, and the centre too.", "Densities of states are of both spins, and are converged to about 5%, except beside narrow peaks and in dips. Those at the Fermi level are averaged over about 0.1 eV, so beside a steep edge they take in its tail.", "The rest of the states lies in shells that aren't named, such as most elements' outer s, or in no orbital, as between the atoms. Most metals' empty p shells aren't projected on, so their neighbours' counts and shares take in part of that weight.", "The empty d shell of Ca is projected on for the shares, and not for the counts.", "The d shells of Ca and La are wide enough to take in part of the neighbours' states, so their weight in the filled states and at the Fermi level can be too high.", "The f shell of La is empty in the free atom, so its count is mixed in from other states, and its weight in the filled states and at the Fermi level depends much on the projection."], "values": {"filled_shells": {"La 5d": {"electrons_per_atom": 2.4, "centre_eV": -2.32, "lower_mark_eV": -7.3, "upper_mark_eV": -0.2}, "La 4f": {"electrons_per_atom": 0.2, "centre_eV": -1.79, "lower_mark_eV": -5.5, "upper_mark_eV": -0.3}, "Zn 3d": {"electrons_per_atom": 9.9, "centre_eV": -7.66, "lower_mark_eV": -8.0, "upper_mark_eV": -7.3}, "Si 3p": {"electrons_per_atom": 3.9, "centre_eV": -2.34, "lower_mark_eV": -5.4, "upper_mark_eV": -1.0}}, "states_at_the_fermi_level_per_eV_per_atom": 0.41, "mean_states_per_eV_per_atom_in_ranges_from_the_fermi_level": {"−1.5 to 0 eV": 0.47, "−0.3 to 0 eV": 0.36, "0 to 0.3 eV": 0.32, "0 to 1.5 eV": 0.36}, "shares_at_the_fermi_level_percent": {"La 5d": 49, "Ca 3d": 17, "Si 3p": 11, "La 4f": 3, "Zn 3d": 1, "the rest": 19}, "states_at_the_fermi_level_per_eV_per_atom_of_its_element": {"Ca 3d": 0.42, "La 5d": 1.19, "La 4f": 0.07, "Zn 3d": 0.008, "Si 3p": 0.14}}, "structure": {"cell": {"a": 4.197, "c": 8.593}, "sites": [["Ca", "1a", 0, 0, 0], ["La", "1b", 0, 0, 0.5], ["Zn", "2d", "1/3", "2/3", 0.2506], ["Si", "2d", "1/3", "2/3", 0.7517]], "relaxed_in": "r²SCAN", "starting_structure": "a calculated one from the Open Quantum Materials Database"}, "ground_state": {"method": "r²SCAN", "program": "our DFT code", "energy_above_hull_meV_per_atom": 0, "magnetic_order": "none"}, "notes_on_the_results": {"notes": ["Within 1.5 eV of the Fermi level the density of states, per eV and atom and averaged over about 0.1 eV, is highest (0.88) at −1.20 eV. It stays above half of that from −2.73 to −0.93 eV, which reaches beyond those 1.5 eV. Within 1.5 eV of the Fermi level it is lowest (0.20) at −0.70 eV."]}, "run_times": {"this_property": ["Our DFT code, r²SCAN single point with density of states, 2 runs (6 atoms, 400 k-points, 2,592-point k-mesh for the density of states): 10 to 11 s each on 16 vCPUs (AMD EPYC).", "Of these, the runs added for the analysis of the shells (methods run: r²SCAN) used 2.9 vCPU-minutes.", "Of these, the runs added for the analysis of the Fermi level (methods run: r²SCAN) used 2.7 vCPU-minutes.", "A calculation may also rest on runs that weren't added for it."]}}